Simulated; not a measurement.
{"formula": "Cs2C2O4", "space_group": "P2_1/c", "property": "point defect", "of": {"defect": "S on O's site", "site": ["O", "4e", 0.2262, 0.0494, 0.3297]}, "method": {"name": "r²SCAN supercell at one k-point, searched from several starting structures in PBEsol, corrected for its size, and set against HSE06's band edges", "program": "VASP 6.6.1, with our DFT code for the band edges and the permittivity, and pydefect 0.10.1 for the correction"}, "notes": ["An electron that might trap itself beside it wasn't sought. Only the nearest neighbours are listed, so longer bonds may be left out.", "The remaining notes are on the crystal's structure and ground state.", "The gap in r²SCAN is typically 20 to 30% too narrow, by our tests."], "caution": "Some of these results are doubtful; see the notes after them.", "structure": {"cell": {"a": 6.587, "b": 10.968, "c": 8.641, "beta": 97.28}, "sites": [["Cs", "4e", 0.2144, 0.2018, 0.0177], ["Cs", "4e", 0.2693, 0.5894, 0.1663], ["C", "4e", 0.1894, 0.5563, 0.7754], ["C", "4e", 0.3343, 0.6085, 0.6671], ["O", "4e", 0.046, 0.625, 0.8052], ["O", "4e", 0.2262, 0.0494, 0.3297], ["O", "4e", 0.2768, 0.6072, 0.5227], ["O", "4e", 0.5002, 0.152, 0.7657]], "relaxed_in": "r²SCAN", "starting_structure": "a measured one from the Crystallography Open Database"}, "values": {"stable_charges": null, "transition_levels": null, "formation_energy_with_fermi_level_at_valence_band_top_eV": null, "formation_energy_with_fermi_level_in_mid_gap_eV": null}, "ground_state": {"method": "r²SCAN", "program": "our DFT code", "energy_above_hull_meV_per_atom": 19, "magnetic_order": "none"}, "notes_on_the_results": {"notes": ["Charges from +2 to −2 were calculated, in a supercell of 64 atoms whose images lie 10.2 Å apart. There, at one mean-value k-point, away from Γ, VASP relaxed 16 defect structures with PBEsol, and then, with r²SCAN, the best at each charge that the defect held. A relaxation stops, often at its first step in the second functional, once it is predicted to gain under 4 meV more in the first or 8 meV in the second, and that gain is counted. One that runs out of steps may have up to 50 meV left. The size correction (after Kumagai and Oba) uses a static permittivity of 5.9 to 7.0 by axis. Of three sites it is on the one that is lowest at a charge of 0, by 0.01 and 0.03 eV in PBEsol. Its other charges were started only there, and on another site its levels may differ. Of the four sites that O has, only three were calculated.", "The band edges are HSE06's, by our DFT code, 5.9 eV apart. Aligned by the mean electrostatic potential, HSE06's valence-band top lies 0.81 eV below r²SCAN's, and its conduction-band bottom 0.43 eV above r²SCAN's, whose gap is 4.67 eV with the supercell's settings. Unless it is said below, a deep level stays put while those edges move, so its depth changes by that edge's shift.", "The defect's levels aren't settled, since at a charge of −2 the whole cell rearranged. Started from the same rearrangement, the perfect supercell gains nothing that matters in PBEsol, so the rearrangement is the defect's own, and reaches too far for this cell.", "The study goes on without counting those runs of the defect, so none of the numbers below is settled. That leaves no calculated state at a charge of −2, though one there may be stable. It may lie far lower, so any formation energy below may be far too high, and any charge beyond those that were calculated is a guess. As the Fermi level rises through the gap, the defect's charge goes from 0 to −1. (0/−1) lies 4.54 eV above the valence-band top and 1.38 eV below the conduction-band bottom.", "At a charge of 0, it has 1 C at 1.70 Å, where O had 1 C at 1.26 Å. At a charge of −1, with one unpaired electron and 60% of the atoms' spin on one C and one O, it has 1 C at 1.77 Å, where O had 1 C at 1.26 Å, and lies 0.4 Å off the site, and 2 O atoms have moved 0.6 to 0.7 Å off their sites.", "Formation energy, not settled: 1.30 eV with the Fermi level in mid-gap (1.30 eV at the valence-band top and −0.08 eV at the conduction-band bottom), under the conditions of growth that favour the defect most, with chemical potentials, counted from the elements at 0 K, of −0.76 eV for S and −2.25 eV for O, in equilibrium with elemental C, solid Cs₂C₂O₅ from our own calculations and solid Cs₂SO₄ from the Materials Project. Where the energy is below zero, the defect would form until it had moved the Fermi level. These energies put the crystal 19 meV per atom above its competing phases of other formulas, which is within the functional's error, so it is taken as level with them, which narrows the chemical potentials' range or fixes them.", "At a charge of −1 the defect can capture a hole from the valence-band top, which frees 4.54 eV. Its luminescence isn't settled, since its levels aren't, so these numbers are only for information. The atoms then move, by 7.9 amu^½ Å in mass-weighted distance, and give 1.34 eV to phonons, so the emission peaks at 3.19 eV. Of that relaxation, 0.44 eV is the correction for the cell's size, mostly for the ions' polarisation beyond it. The motion and its forces are only those within the cell. By the forces that set off that motion, the phonons' mean energy is 104 meV, and so the Huang–Rhys factor is 13. That makes the band 0.88 eV wide at half its height in the cold, and 0.90 eV at 300 K. The two states' parabolas cross 1.9 eV up, which is the classical barrier to capture without light. Any error in HSE06's gap passes into these energies.", "At a charge of −2 at least one starting structure didn't settle, or rearranged the whole cell, and is left out.", "These further numbers aren't settled. A state at a charge of −2 isn't counted, since the whole cell rearranged. If it is counted, then by r²SCAN's own states, at +2, +1, 0, −1 and −2, (−1/−2) lies 0.67 eV below the conduction-band bottom. At a charge of +1 the search for a trapped hole found one that is bound by 1.41 eV, but only 19% of it lies on its leading atom. The distortion that traps the hole costs 1.69 eV, so that its light would peak at 2.81 eV.", "The remaining notes are on the crystal's structure and ground state.", "Only estimates put some other structures of this formula higher, so one may still be lower. They rest partly on a stored DFT result in our DFT code's r²SCAN+rVV10, shifted by a fit to the scale of our DFT code's r²SCAN, and partly on a structure that a learned potential relaxed, and DFT didn't."], "on_the_method": {"known_error": "This sort of defect wasn't checked systematically, but donors' levels deeper than 0.1 eV were 0.4 eV from measured ones on average, and anion vacancies' 0.6 eV; formation energies were 0.5 eV off for Schottky and Frenkel pairs, nearly all in halides, and a like calculation of neutral oxygen vacancies was 0.8 eV off."}}, "run_times": {"this_property": ["Our DFT code, r²SCAN single point (32 atoms, 20 k-points): 27 s on 4 vCPUs (AMD EPYC).", "Our DFT code, HSE06 single point with band energies (32 atoms, 12 k-points, bands at 2 k-points): 3.5 min on 16 vCPUs (AMD EPYC).", "Our DFT code, r²SCAN single point with band energies (32 atoms, 45 k-points, bands at 4 k-points): 11 s on 16 vCPUs (AMD EPYC).", "Our DFT code, r²SCAN DFPT Γ-point phonons, permittivity and Born charges with their ground state (32 atoms, 20 k-points, further k-points of its own for the field's response): 81 s on 16 vCPUs (AMD EPYC).", "pydefect, finite-size charge corrections, 30 runs: 2 to 6 s each on 4 vCPUs (AMD EPYC), summing to 88 s.", "Its runs, timed or not, include those on the perfect crystal, and any on an element, but not those behind its hull of competing phases."]}}